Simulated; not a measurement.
{"property": "migration barrier of a dopant or an impurity", "host": "CdTe", "host_structure": "zinc-blende", "guest": "N", "defect": "interstitial N", "charge": 0, "unpaired_electrons": 1, "choice_of_charge": "A rough first look in r²SCAN tried the charges +3, +1, 0 and −1. This one was taken as the lowest of those over part of the gap. It needn't be the stable one at a given Fermi level.", "definition": "The highest point of the lowest path that was found on which the guest can travel without end in at least one direction, counted from the defect's lowest form (a form is a relaxed local minimum), at a fixed charge and spin. As for diffusion in equilibrium, the path needn't pass through that form, though a guest that starts there has to get out of it first. The guest may take a host atom's site while that atom stays beside it (within 3.3 Å for the lowest form, unless the path has a lower one, and about 4.7 Å on the way, or 0.3 Å more in the larger cell). It leaves out the energy to form the defect, and any trapping at others.", "method": "Plane-wave PAW DFT in our DFT code, on the host's r²SCAN lattice, with the supercell fixed and all atoms free. Forms were relaxed from many starts and joined by climbing-image elastic bands, in r²SCAN at 420 eV, in 64 sites with 2×2×2 k-points. The search then went on from its low forms and hops in 128 sites with one mean-value k-point. In all it took 75 relaxations and 43 bands in r²SCAN. r²SCAN's barrier is from single points on the deciding structures, at 520 eV with 2×2×2 k-points. HSE06's adds to each of those the change from r²SCAN to HSE06 in the 64-site cell, where both relaxed the forms and the bands. HSE06 had no search of its own. The number of unpaired electrons was held, and a path on which it changes could be lower. There is no zero-point, thermal, spin–orbit or added dispersion term.", "known_errors": "Against measured barriers of interstitials, r²SCAN missed 13 in covalent semiconductors, mostly silicon, by 0.11 eV on average (at worst 0.75 too low); 5 of H, Li and He in TiO₂, SnO₂ and In₂O₃ by 0.42 eV on average (at worst 1.15 too low); and 10 loosely measured ones, most in nitrides, by 0.43 eV on average (at worst 1.15 too low). HSE06 did about as well. None was of a halogen or in HfO₂, ZrO₂ or Al₂O₃, and a measured barrier can include trapping or be along a harder direction. The search can miss a lower form or path. A second one, with other random starts and twice the effort, moved 3 of 97 barriers by over 0.1 eV. VASP, on the same structures, came within 0.02 eV of 18 r²SCAN barriers of closed-shell defects in hosts with a gap, on average, and 0.11 at worst.", "doubts": ["Some of these results are doubtful; see the notes after them."], "migration_barrier_eV": {"r2SCAN": 0.88, "HSE06": 0.96}, "r2SCAN_barrier_is_for_travel": "in all three dimensions", "directions": {"about": "These are r²SCAN's as relaxed, and those by extent count from form A. Directions and planes are in the conventional cell, and stand for their equivalents, which together may span more dimensions than one path does. All but the lowest had a lighter search, and so are upper bounds.", "r2SCAN_barriers_by_extent_of_travel_eV": {"in all three dimensions": 0.78}}, "path": {"about": "Structures and energies here are r²SCAN's as relaxed, before the final single points, and energies count from form A. A letter stands for all of a form's copies by symmetry, and a hop may be taken either way. Up to five of the lowest forms are listed, with those on the path. Other atoms than those named may lie well off their sites.", "forms": {"A": {"r2SCAN_energy_eV": 0.0, "is": "N between the sites. Nearest to the guest are 1 Te at 2.02 Å and 2 Cd at 2.19 to 2.24 Å."}, "B": {"r2SCAN_energy_eV": 0.16, "is": "N between the sites. Nearest to the guest are 1 Te at 2.00 Å and 1 Cd at 2.15 Å."}, "C": {"r2SCAN_energy_eV": 1.52, "is": "N between the sites. Nearest to the guest are 2 Cd at 2.31 Å."}}, "hops": [{"hop": 1, "between": ["B", "A"], "largest_moves": "N by 1.2 Å", "r2SCAN_energies_along_it_eV": [0.2, 0.21, 0.15, 0.03, 0.0]}, {"hop": 2, "between": ["B", "A"], "largest_moves": "N by 2.4 Å", "r2SCAN_energies_along_it_eV": [0.16, 0.27, 0.78, 0.39, 0.19, 0.09, -0.01], "is_the_highest": true}, {"hop": 3, "between": ["A", "A"], "largest_moves": "Te by 1.3 Å", "r2SCAN_energies_along_it_eV": [0.01, 0.03, 0.11, 0.02, 0.0]}], "a_sequence_of_hops_that_repeats": [1, 2, 3], "at_the_highest_saddle": "Nearest to the guest are 1 Cd at 2.16 Å and 2 Te at 2.28 Å."}, "r2SCAN_as_relaxed_by_sites_in_the_supercell_eV": {"64": 0.88, "128": 0.78, "64, for the larger cell's form and saddle": 0.88}, "structures": {"about": "The cells are the host's r²SCAN ones. The atoms are those within 4.5 Å of the guest, in Å from it, as r²SCAN relaxed them. The saddle needn't lie beside the lowest form.", "space_group": "F-43m (216)", "conventional_cell_ang": [[6.557, 0.0, 0.0], [0.0, 6.557, 0.0], [0.0, 0.0, 6.557]], "supercell_ang": [[0.0, 13.115, 13.115], [13.115, 0.0, 13.115], [13.115, 13.115, 0.0]], "lowest_form": ["N 0.00 0.00 0.00", "Te 1.94 0.39 -0.38", "Cd -0.60 -1.49 1.49", "Cd -0.89 1.45 -1.45", "Cd 3.06 -1.91 -1.64", "Cd 3.06 1.65 1.92", "Te -2.17 -3.34 0.02", "Te -2.17 -0.01 3.34", "Te -2.25 -0.14 -3.29", "Te -2.25 3.30 0.15"], "highest_saddle": ["N 0.00 0.00 0.00", "Cd 2.11 -0.31 0.31", "Te -0.35 1.09 1.97", "Te -0.35 -1.97 -1.09", "Cd -1.90 2.85 0.42", "Cd -1.90 -0.42 -2.86", "Te -3.53 1.22 -1.22", "Te 3.43 1.39 -1.39", "Cd -1.91 -3.73 0.48", "Cd -1.91 -0.48 3.73", "Cd 1.44 2.83 -2.83", "Te 3.21 -2.10 2.10"]}, "notes_on_the_results": {"doubts": ["The search reached its limit of time before it had tried every likely hop, so a lower path is likelier than usual."]}, "warnings_in_any_run_including_those_set_aside": {"cutoff_below_recommended": "The cutoff of 420 eV is below the recommended 500 eV.", "unstable_start": "The SCF energy dropped by 0.720 eV from the starting state, which is more than expected.", "barrier_in_doubt": "The path is highest at an end point, so it has no barrier, to the accuracy of force_tolerance.", "neb_end_point": "The first end point is at least 0.039 eV higher than another geometry on the same side of the energy maximum, so the barrier from this end point is underestimated."}, "run_times": ["a first look at one charge, with several r²SCAN relaxations side by side, in our DFT code (65 atoms): 4,506 s on 16 vCPUs (AMD EPYC).", "a stretch of the search, which is many r²SCAN relaxations and elastic bands, in our DFT code, 10 runs (65 to 129 atoms): 2,393 to 7,620 s each on 32 vCPUs (AMD EPYC).", "r²SCAN single point, in our DFT code, 2 runs (65 atoms): 125 to 195 s each on 16 vCPUs (AMD EPYC).", "r²SCAN single point, at the higher cutoff and on the finer mesh, in our DFT code, 4 runs (129 atoms): 615 to 867 s each on 16 vCPUs (AMD EPYC).", "relaxations in r²SCAN and then in HSE06, in our DFT code, 2 runs (65 atoms): 828 to 861 s each on 32 vCPUs (AMD EPYC).", "elastic bands in r²SCAN and then in HSE06, with their ends' relaxations, in our DFT code, 2 runs (65 atoms): 4,717 to 6,826 s each on 32 vCPUs (AMD EPYC, Intel Xeon).", "HSE06 single point, in our DFT code (65 atoms): 1,652 s on 16 vCPUs (AMD EPYC)."]}